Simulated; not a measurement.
{"formula": "PtO2", "space_group": "R-3m", "property": "orbital make-up of the electronic states", "method": {"name": "r²SCAN+rVV10, with Löwdin's projections of the states", "program": "our DFT code", "known_error": "In our tests on 61 crystals, our DFT code and VASP agreed within 0.05 eV on a centre and 1 point on a share nine times in ten, but another choice of orbitals often changes a share by 10 to 60% of itself, and typically moves a centre by 0.1 eV, or by 0.3 for an early metal's d and 0.7 for a metal's p."}, "notes": ["Our DFT code projects the states on free atoms' orbitals, made orthogonal by Löwdin's method, and our own script averages over energy, so counts and shares are approximate.", "A shell's centre is the mean energy of the middle 80% of its filled states, over all its element's atoms, and its marks are the means around their 10% and 90% points. Its count includes its share of the bonds, so a formally empty shell has one too.", "What a shell has below the lowest energy that is counted, as in the 2s bands of N, O and F, is left out, so its count can be short.", "Energies are from the valence-band top, and states are counted down to −12 eV. A shell may have gaps between its marks, so its centre is a mean and needn't be a level. Weight in a distant band can pull a mark far out, and the centre too.", "The shares of the highest filled and the lowest empty state are means over any states that are degenerate with them. Those within 0.3 eV can differ, since a flatter band nearby can outweigh that state.", "The rest of the states lies in shells that aren't named, such as most elements' outer s, or in no orbital, as between the atoms. Most metals' empty p shells aren't projected on, so their neighbours' counts and shares take in part of that weight.", "These states are calculated without spin–orbit coupling, which would split Pt 5d.", "The remaining notes are on the crystal's structure and ground state.", "In our tests on compounds of Rh, Ir, Pd, Pt or Au with oxygen or a halogen, the gap in r²SCAN+rVV10 was typically 30 to 50% narrower than HSE06's, which may itself be too wide."], "structure": {"cell": {"a": 3.118, "c": 24.758}, "sites": [["Pt", "3a", 0, 0, 0], ["Pt", "3b", 0, 0, 0.5], ["O", "6c", 0, 0, 0.1291], ["O", "6c", 0, 0, 0.2955]], "relaxed_in": "r²SCAN+rVV10", "starting_structure": "a calculated one from the Alexandria database"}, "values": {"filled_shells": {"Pt 5d": {"electrons_per_atom": 7.6, "centre_eV": -3.77, "lower_mark_eV": -7.4, "upper_mark_eV": -0.9}, "O 2p": {"electrons_per_atom": 4.8, "centre_eV": -4.33, "lower_mark_eV": -7.4, "upper_mark_eV": -1.1}}, "shares_within_0.3_eV_of_the_valence_band_top_percent": {"Pt 5d": 47, "O 2p": 45, "the rest": 8}, "shares_within_0.3_eV_of_the_conduction_band_bottom_percent": {"Pt 5d": 54, "O 2p": 35, "the rest": 11}, "shares_of_the_highest_filled_state_percent": {"Pt 5d": 50, "O 2p": 41, "the rest": 9}, "shares_of_the_lowest_empty_state_percent": {"Pt 5d": 56, "O 2p": 32, "the rest": 12}}, "ground_state": {"method": "r²SCAN+rVV10", "program": "our DFT code", "energy_above_hull_meV_per_atom": 74, "magnetic_order": "none"}, "notes_on_the_results": {"notes": ["The remaining notes are on the crystal's structure and ground state.", "The crystal lies 74 meV per atom above another structure of this formula, a measured one (COD 1530633) in space group Pnnm."]}, "run_times": {"this_property": ["Our DFT code, r²SCAN+rVV10 single point with density of states (6 atoms, 9×9×9 k-mesh, 21×21×21 k-mesh for the density of states): 7 s on 16 vCPUs (AMD EPYC)."]}}